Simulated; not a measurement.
{"formula": "Ag2SO4", "space_group": "I-42m", "property": "refractive index and optical absorption", "method": {"name": "r²SCAN by independent particles, moved to HSE06's gap, without excitons, local fields, phonons or spin–orbit coupling", "program": "dft", "known_error": "In our tests on 54 crystals with direct gaps over 1.2 eV, it missed the refractive index measured below the gap by 3% on average, while Abbe numbers were about a quarter too high, and absorption near the edge was often only half the measured."}, "notes": ["The onsets share the error of HSE06's gap. In our tests on 80 compounds of Cu or Ag, HSE06 missed the measured gap by 0.35 eV on average, and was usually too narrow.", "Coordinates of k are in the reciprocal axes of the conventional cell.", "The remaining notes are on the crystal's structure and ground state.", "r²SCAN puts Cu's and Ag's filled d levels too high, so such a compound's gap is typically 0.8 to 1.5 eV too narrow, and can close."], "caution": "The crystal's structure or ground state is in some doubt; see the notes after the results.", "structure": {"cell": {"a": 5.953, "c": 5.959}, "sites": [["Ag", "4d", 0, 0.5, 0.25], ["S", "2a", 0, 0, 0], ["O", "8i", 0.1459, 0.1459, 0.141]], "relaxed_in": "r²SCAN", "starting_structure": "a calculated one from the Alexandria database"}, "values": {"refractive_index_at_long_wavelengths": 1.75, "electronic_permittivity": 3.05, "refractive_index_at_589_nm": 1.77, "refractive_index_at_589_nm_by_polarisation": {"across c": 1.76, "along c": 1.8}, "birefringence_at_long_wavelengths": 0.034, "birefringence_at_589_nm": 0.036, "abbe_number": 42, "onset_of_direct_absorption_at_1_per_μm_eV": 4.11, "onset_above_band_gap_eV": 1.49, "onset_of_direct_absorption_at_10_per_μm_eV": 5.86, "direct_absorption_at_589_nm_per_μm": 0, "efficiency_of_an_ideal_solar_cell_0.5_μm_thick_by_direct_absorption_percent": 0.0}, "measured": ["Measured on Ag2SO4 (Fddd): refractive index 1.758."], "ground_state": {"method": "r²SCAN", "program": "dft", "energy_above_hull_meV_per_atom": 26, "magnetic_order": "none"}, "notes_on_the_results": {"notes": ["Every transition is moved up by 1.33 eV, which makes the least direct gap 3.66 eV, as in HSE06. The band gap in HSE06 is 2.62 eV, and without phonons nothing is absorbed between the two.", "The transition across r²SCAN's least direct gap, at a point near k = (0, 0, 0.08), is forbidden or nearly so: its Kane energy 2|p|²/m is under 0.01 eV. No transition at that point up to 3.0 eV higher has a mean Kane energy of 1 eV.", "Direct absorption that is under 1 per μm, but can still matter in a thick piece, begins at the least direct gap of 3.66 eV.", "Some polarisation reaches 1 per μm at 4.04 eV, and at 4.13 eV all of them do, a spread of 0.09 eV. By axis, it is first reached at 4.13 eV across c and 4.04 eV along c.", "Up to 11 eV, the mean ε₂, smoothed, has a peak of 2.6 at 7.8 eV.", "Sunlight (AM1.5G) offers 4.8 mA/cm² above the band gap of 2.62 eV, of which a film 500 nm thick on a mirror, with no reflection at its front, absorbs 0.0 by direct transitions. With only the radiative loss of a perfect absorber with that gap, a film's efficiency would be 0.0%. With so indirect a gap a real film also absorbs with a phonon's help, as silicon does, and could be far more efficient.", "The remaining notes are on the crystal's structure and ground state.", "The crystal lies 26 meV per atom above another structure of this formula, one from the Materials Project in space group Fddd."]}, "run_times": {"this_property": ["HSE06 single point with band energies (7 atoms, 6×6×6 k-mesh, bands at 1 k-point): 39 s on 16 vCPUs (AMD EPYC).", "r²SCAN single point with independent-particle optics, 2 runs (7 atoms, 192 k-points): 10 s (1 k-point for the optics, 11 empty bands) and 66 s (23 empty bands) on 4 vCPUs (AMD EPYC).", "Together these used 15 vCPU-minutes."]}}